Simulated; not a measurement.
{"formula": "Li2MnF5", "space_group": "C2/c", "property": "orbital make-up of the electronic states", "method": {"name": "r²SCAN+U (U = 1.7 eV on Mn), with Löwdin's projections of the states", "program": "our DFT code", "known_error": "In our tests on eleven compounds of Cr to Ni, VASP's U, which acts on other orbitals than our DFT code's, gave the d states 1 to 9 points more of the valence edge, in one made the lowest empty state another band's, and moved the d states' centre up by up to 0.4 eV and the anion's p down by up to 0.6 in the five where those were compared, while another choice of orbitals often changes a share by 10 to 60% of itself."}, "notes": ["Our DFT code projects the states on free atoms' orbitals, made orthogonal by Löwdin's method, and our own script averages over energy, so counts and shares are approximate.", "A shell's centre is the mean energy of the middle 80% of its filled states, over all its element's atoms, and its marks are the means around their 10% and 90% points. Its count includes its share of the bonds, so a formally empty shell has one too.", "What a shell has below the lowest energy that is counted, as in the 2s bands of N, O and F, is left out, so its count can be short.", "Energies are from the valence-band top, and states are counted down to −12 eV. A shell may have gaps between its marks, so its centre is a mean and needn't be a level. Weight in a distant band can pull a mark far out, and the centre too.", "The U lowers the filled states of the shell that it acts on and raises the empty ones, so these figures depend on its size.", "The shares of the highest filled and the lowest empty state are means over any states that are degenerate with them. Those within 0.3 eV can differ, since a flatter band nearby can outweigh that state.", "The rest of the states lies in shells that aren't named, such as most elements' outer s, or in no orbital, as between the atoms. Most metals' empty p shells aren't projected on, so their neighbours' counts and shares take in part of that weight.", "The remaining notes are on the crystal's structure and ground state.", "In our tests on five chlorides and bromides, the gap in r²SCAN with a U was up to 1.5 eV too narrow. We have tested no fluoride, whose gap may be several eV too narrow.", "r²SCAN+U can choose the wrong magnetic order, or give one to a crystal that really has none."], "caution": "The crystal's structure or ground state is in some doubt; see the notes after the results.", "structure": {"cell": {"a": 9.902, "b": 4.968, "c": 7.365, "beta": 112.19}, "sites": [["Li", "8f", 0.1334, 0.4908, 0.238], ["Mn", "4a", 0, 0, 0], ["F", "4e", 0, 0.7842, 0.25], ["F", "8f", 0.0852, 0.3123, 0.4531], ["F", "8f", 0.1804, 0.1485, 0.148]], "relaxed_in": "r²SCAN+U (U = 1.7 eV on Mn)", "starting_structure": "a measured one from the Crystallography Open Database"}, "values": {"filled_shells": {"Mn 3d": {"electrons_per_atom": 4.8, "centre_eV": -3.44, "lower_mark_eV": -5.6, "upper_mark_eV": -0.7}, "F 2p": {"electrons_per_atom": 5.7, "centre_eV": -3.53, "lower_mark_eV": -5.2, "upper_mark_eV": -2.2}}, "shares_within_0.3_eV_of_the_valence_band_top_percent": {"Mn 3d": 54, "F 2p": 43, "the rest": 3}, "shares_within_0.3_eV_of_the_conduction_band_bottom_percent": {"Mn 3d": 64, "F 2p": 32, "the rest": 4}, "shares_of_the_highest_filled_state_percent": {"Mn 3d": 53, "F 2p": 44, "the rest": 3}, "shares_of_the_lowest_empty_state_percent": {"Mn 3d": 64, "F 2p": 32, "the rest": 4}}, "ground_state": {"method": "r²SCAN+U", "program": "our DFT code", "energy_above_hull_meV_per_atom": 0, "magnetic_order": "antiferromagnetic"}, "notes_on_the_results": {"notes": ["The remaining notes are on the crystal's structure and ground state.", "The electrons with a U may settle in several states, and this is the lowest that a search found in this cell."]}, "run_times": {"this_property": ["Our DFT code, r²SCAN+U single point with density of states (32 atoms, 60 k-points, 616-point k-mesh for the density of states, spin-polarised): 3.0 min on 16 vCPUs (AMD EPYC)."]}}